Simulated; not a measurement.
{"formula": "SrCuO2", "space_group": "P4/mmm", "property": "effective masses", "method": {"name": "r²SCAN without spin–orbit coupling or phonons, as the bare bands' conductivity masses, averaged over each edge's carriers at 300 K", "program": "The DFT code and BoltzTraP2 26.3.1", "known_error": "We have no test on magnets, whose masses depend strongly on the functional."}, "notes": ["A carrier's mass is the harmonic mean over directions.", "The distance to the next band is the least at one k-point, among the states within 0.1 eV of the edge.", "The moments are held in their order, which a real crystal may have lost at 300 K. Another order, even of nearly the same energy, can halve or double a heavy mass.", "Values are capped at 50 mₑ. A heavier mass is only rough, and the interpolation's noise can make it far too light.", "The remaining notes are on the crystal's structure and ground state.", "r²SCAN can choose the wrong magnetic order, or give one to a crystal that really has none."], "caution": "Some of these results are doubtful; see the notes after them.", "structure": {"cell": {"a": 3.91, "c": 3.444}, "sites": [["Sr", "1a", 0, 0, 0], ["Cu", "1d", 0.5, 0.5, 0.5], ["O", "2e", 0, 0.5, 0.5]], "relaxed_in": "r²SCAN", "starting_structure": "a guess, made by putting other elements into another crystal's structure, and relaxing or resizing it with learned potentials"}, "values": {"electron_mass_mₑ": 0.75, "electron_masses_by_direction_mₑ": {"in the ab plane": 0.52, "along c": 6.4}, "electron_density_of_states_mass_mₑ": 1.7, "effective_density_of_conduction_states_at_300_K_per_cm3": 5.8e+19, "distance_to_the_next_conduction_band_of_its_spin_eV": 3.94, "hole_mass_mₑ": 0.47, "hole_masses_by_direction_mₑ": {"in the ab plane": 0.31, "along c": "over 50"}, "hole_density_of_states_mass_mₑ": 3.7, "effective_density_of_valence_states_at_300_K_per_cm3": 1.8e+20, "distance_to_the_next_valence_band_of_its_spin_eV": 0.98}, "ground_state": {"method": "r²SCAN", "program": "dft", "energy_above_hull_meV_per_atom": 9, "magnetic_order": "antiferromagnetic"}, "notes_on_the_results": {"notes": ["Holes: 0.31 mₑ in the ab plane and 570 along c, with a harmonic mean of 0.47. Their density-of-states mass, with all bands and valleys, is 3.74 mₑ. At the edge's own wavevector, the next band of its spin lies 1.20 eV lower. Among the states within 0.1 eV of the edge, that vertical distance falls to about 0.98 eV.", "The gap of these bands, 0.10 eV, is well under HSE06's, 2.16, but HSE06 can overstate the gaps of such compounds, so either may be the nearer.", "The magnetic cell is twice as large as the crystal's primitive cell. That folds the bands, so the next band can be the same one, brought from another wavevector.", "The remaining notes are on the crystal's structure and ground state.", "The crystal's relaxation began in space group C2/m with 8 atoms in the primitive cell, and ended within 0.03 Å of the higher symmetry of space group P4/mmm.", "The crystal lies 9 meV per atom above another structure of this formula, one from the Materials Project in space group Cmcm.", "Without a U, the gap in r²SCAN of a compound with moments on an open d shell can be several times too narrow."]}, "run_times": {"this_property": ["r²SCAN single point with band energies (8 atoms, 7×7×7 k-mesh, bands at 59 k-points, spin-polarised): 16 s on 4 vCPUs (AMD EPYC).", "r²SCAN single point with band energies, 5 runs (8 atoms, 7×7×7 k-mesh, spin-polarised): from 11 s (bands at 208 k-points) to 21 s (bands at 320 k-points) on 16 vCPUs (AMD EPYC), summing to 71 s.", "BoltzTraP2, band interpolation and Boltzmann transport (8 atoms, 4 bands, 742 irreducible k-points): 39 s on 4 vCPUs (AMD EPYC).", "Together these used 23 vCPU-minutes."]}}